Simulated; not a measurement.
{"property": "capture of carriers at a defect's level", "host": "β-Ga₂O₃", "formula": "Ga2O3", "space_group": "C2/m", "defect": "N on a site of O", "symbol": "N_O", "level": "(0/-1)", "lies_on": "site 2 of O's 3 kinds (4 Ga at a mean 2.01 Å in the crystal)", "method": "Every value is calculated by DFT, and not measured, in our plane-wave PAW DFT code. Each is under its method's name: the screened hybrid HSE06; DD-r²SCAN, which is r²SCAN with a share of 1/ε∞ = 0.265 of unscreened exact exchange; the middle-range hybrid HISS; or plain r²SCAN, whose gap is too narrow. The cell has 170 sites, on r²SCAN's lattice, with one mean-value k-point and smooth cutoffs centred on 510 eV (HSE06 and HISS) and 540 eV (DD-r²SCAN and r²SCAN). Each charge's start came from a search of many sites, shapes and spins in r²SCAN and HSE06, on an earlier build. HSE06 relaxed those starts. To find two states that a downhill path joins, one charge's structure is then given the other charge and relaxed. Each method relaxed both states at those spins, and followed each along the line through the minima, with closed shells kept unpolarised. Lower electronic states were searched for at both minima's structures, and not at the other points. The points take a looser SCF tolerance than the default, which moved a test's energy by under 0.2 meV. Where the carrier leaves its orbital on the defect, the difference of the two curves is extended as a straight line. Levels have Kumagai and Oba's correction (Phys. Rev. B 89, 195205), and count from that method's own band edges. The ions beyond the cell are added, as a second vibration that a point charge displaces, to the relaxation energies, Huang–Rhys factors, light, barriers and cross-sections. Cross-sections follow Alkauskas, Yan and Van de Walle (Phys. Rev. B 90, 075202), on each method's anharmonic curves. All take HSE06's electron–phonon coupling with the bands within 26 meV of the edge, uncorrected for the cell's charge, and a point charge's Sommerfeld factor at HSE06's harmonic mean mass. That analysis is by our own code. There is no spin–orbit coupling, dispersion term, vibrational entropy or narrowing of the gap by vibrations.", "lab_check": {"result": "This kind missed most of the marks that were set before it was compared with measurements. Only its levels passed. The figures are HSE06's, mostly for Si, Ge and GaN, and no gate oxide or silicon nitride was checked.", "levels": "Passed in HSE06 and DD-r²SCAN, and missed in the other two. 55 of 57 were found, and missed by 0.13 eV on average (10% of the gap), and by up to 0.67. DD-r²SCAN's missed by 0.13, HISS's by 0.18 and r²SCAN's by 0.28. Differences within a host missed by 0.14 eV, which is 90% of their mean size, though those over 0.2 eV had the right sign in 93% of pairs. The only three in oxides (Ga₂O₃ and ZnO) were all about 0.4 eV too shallow (34 to 71% of their depth). HSE06's gaps of GaN and AlN are 8% too narrow, and the other hybrids' 5 to 16% too wide. Oxides' gaps may be further off.", "relaxation_energies": "Missed. 20 were too large by 0.17 eV on average (53% of the measured mean), as an offset and not a factor, and the other hybrids' were larger still. In GaN about 0.07 eV of that comes from how the measured ones are defined. Changes within a host were good to 28%, and those over 0.1 eV had the right sign in 96% of pairs. Ten phonon energies were 37% too low, largely as they leave out the ions beyond the cell.", "light": "Missed. All 16 energies were too low, by 0.45 eV on average (17%; DD-r²SCAN's missed by 12% and HISS's by 11%) and by up to 1.3 in ZnO, though changes over 0.2 eV within a host all had the right sign. Ten widths in GaN were within 11% on average, but their order was unreliable.", "cross_sections": "Missed badly. 30 of 44 got a value. The 16 that release under three times their relaxation energy were off by a median factor of 10, and by up to 10⁵. The other 14 were off by a median factor of about 6,000, and by up to 10¹⁰ or more, nearly all too low, as were all 7 at attractive centres.", "barriers": "Missed. The cross-sections' own had a value for only 11, which missed by 0.02 eV on average, or as much as their size. Of the 16 classical barriers on the curves, 8 were under 0.1 eV, and the rest were 0.12 to 2.3 eV. So a high barrier or a small cross-section here doesn't show that the real capture is slow."}, "known_error": "A random sample, of 69 levels of 25 defects, was repeated in HSE06 in a cell about twice as large, at one k-point. In gaps over 2 eV the levels moved by 0.3% of the gap on average, the relaxation energies by 1.5% of their mean and the barriers by 5% of theirs. In narrower gaps those were 1.3%, 7% and 27%, the last mostly in a few cases. Cross-sections typically moved under twofold, but at worst by over 10⁵ (in Ge). By the later, fuller set of those repeats, about one in nine distances between the minima, and one in seven Huang–Rhys factors, moved by 10% or more. Searching 26 crossings in all coordinates changed their barriers by about 20% of their mean, and lowered 5 by over 0.1 eV. In a small cell, VASP's HSE06 repeated 172 sums of the two relaxation energies to 0.3% of their mean in the wider gaps, and to 0.5% in the narrower. In one more it ended in another electronic state, and was 55% higher. A barrier that rests on an extended curve is rough. Searching 61 defects again, with three times the random moves, found a lower state at 7 of their 183 stable charges (4%).", "definitions": "Q is the mass-weighted distance along the straight line from the higher charge's minimum (x = 0) to the lower's (x = 1). A charge's relaxation energy is its energy at the other's structure above its own minimum. Its phonon energy is from the cell's curvature along Q about that minimum, and its Huang–Rhys factor counts the phonons in its relaxation. A barrier on the curves is the least classical energy at which the two states meet, with the carrier at its band's edge. Tunnelling or a crossing off the line can make a real activation energy far lower, and a repulsive centre's field adds to it. Marcus's is (released − λ)²/4λ, for the mean relaxation energy λ, where the two are within twofold. A capture is inverted if it releases more than the final charge's relaxation energy. Light's energies are vertical ones, between the level and that band's edge. They're given where they lie in the gap and both charges keep the carrier on the defect, and don't show that it glows. A width is at half height, for a Gaussian. It takes one vibration along the line for all those in the cell, and so is narrower than they would give wherever soft and stiff ones both take part. A cross-section is for direct capture by many phonons alone, into one final structure, and is the coefficient over √(3kT/m), with the density-of-states mass. It leaves out capture through excited or hydrogen-like states, other vibrations, Auger capture and light, so a real one can be far larger. The carrier is taken to be in its band, though many oxides trap holes by themselves. A host's atom between the sites, with an empty site beside it, has sometimes just swung aside by about 1 Å, with its bonds whole. A small v is a vacancy.", "notes_with_values_in_HSE06_unless_they_name_another_method": ["In this host HSE06 traps a hole with no defect, about 0.24 eV from its band's edge. So a defect binds one only by as much as its level is deeper than that.", "Some of these results are doubtful; see the notes after them."], "band_gap_eV": {"HSE06": 4.21, "DD-r²SCAN": 5.54, "HISS": 5.39, "r²SCAN": 3.02}, "level_above_valence_band_eV": {"HSE06": 1.7, "DD-r²SCAN": 2.54, "HISS": 2.42, "r²SCAN": 0.92}, "distance_between_the_minima_u½Å": {"HSE06": 3.06, "DD-r²SCAN": 3.24, "HISS": 3.36, "r²SCAN": 2.77}, "longest_move_of_an_atom_Å": {"HSE06": 0.23, "DD-r²SCAN": 0.25, "HISS": 0.26, "r²SCAN": 0.2}, "part_of_each_relaxation_energy_from_ions_beyond_the_cell_eV": 0.3, "states": [{"charge": 0, "net_spin_μB": 1, "structure_in_HSE06": "One N lies on a 4-fold site of O, with 4 Ga at 1.89 to 2.42 Å.", "relaxation_is_a_rough_one_from_an_extended_curve_in": "r²SCAN", "relaxation_energy_eV": {"HSE06": 1.2, "DD-r²SCAN": 1.38, "HISS": 1.46, "r²SCAN": 0.96}, "phonon_energy_meV": {"HSE06": 28, "DD-r²SCAN": 29, "HISS": 29, "r²SCAN": 27}, "Huang_Rhys_factor": {"HSE06": 35.0, "DD-r²SCAN": 41.0, "HISS": 44.0, "r²SCAN": 28.0}}, {"charge": -1, "net_spin_μB": 0, "structure_in_HSE06": "One N lies on a 4-fold site of O, with 4 Ga at 1.85 to 1.97 Å.", "relaxation_energy_eV": {"HSE06": 1.57, "DD-r²SCAN": 1.71, "HISS": 1.78, "r²SCAN": 1.36}, "phonon_energy_meV": {"HSE06": 41, "DD-r²SCAN": 41, "HISS": 41, "r²SCAN": 40}, "Huang_Rhys_factor": {"HSE06": 35.0, "DD-r²SCAN": 38.0, "HISS": 40.0, "r²SCAN": 31.0}}], "electron_capture": {"reaction": "N_O(0) + e⁻ → N_O(-1)", "centre": "neutral", "energy_released_eV": {"HSE06": 2.51, "DD-r²SCAN": 3.0, "HISS": 2.97, "r²SCAN": 2.1}, "barrier_on_the_curves_eV": {"r²SCAN": 0.09}, "Marcus's_barrier_eV": {"HSE06": 0.23, "DD-r²SCAN": 0.35, "HISS": 0.28, "r²SCAN": 0.19}, "emitted_light_eV": {"HSE06": 0.94, "DD-r²SCAN": 1.3, "HISS": 1.19, "r²SCAN": 0.73}, "its_width_at_0_K_eV": {"HSE06": 0.59, "DD-r²SCAN": 0.59, "HISS": 0.59, "r²SCAN": 0.57}, "absorbed_light_that_frees_the_carrier_eV": {"HSE06": 3.71, "DD-r²SCAN": 4.38, "HISS": 4.43}, "doubts_on_the_cross_section": "The coupling is that of one of several orbitals of nearly the same energy, so the carrier's own may differ.", "direct_multiphonon_cross_section_at_300_K_cm²": {"HSE06": 1.9e-17, "DD-r²SCAN": 6.6e-19, "HISS": 2.1e-18, "r²SCAN": 7.2e-17}, "its_range_among_the_hybrids_in_decades": 1.5, "in_HSE06": {"coupling_eV_per_u½Å": 0.0097, "coupling_taken_at": "N_O(-1)", "Sommerfeld_factor_at_300_K": 1.0, "coefficient_at_300_K_cm³_per_s": 4.3e-10, "cross_section_cm²": {"150 K": 7.5e-18, "450 K": 3.9e-17}, "its_activation_energy_near_300_K_eV": 0.05}}, "hole_capture": {"reaction": "N_O(-1) + h⁺ → N_O(0)", "centre": "attractive", "energy_released_eV": {"HSE06": 1.7, "DD-r²SCAN": 2.54, "HISS": 2.42, "r²SCAN": 0.92}, "barrier_rests_on_an_extended_curve_in": "HSE06, DD-r²SCAN, HISS and r²SCAN", "barrier_on_the_curves_eV": {"HSE06": 0.09, "r²SCAN": 0.0}, "Marcus's_barrier_eV": {"HSE06": 0.02, "DD-r²SCAN": 0.16, "HISS": 0.1, "r²SCAN": 0.01}, "emitted_light_eV": {"HSE06": 0.5, "DD-r²SCAN": 1.16, "HISS": 0.96}, "its_width_at_0_K_eV": {"DD-r²SCAN": 0.5, "HISS": 0.51}, "absorbed_light_that_frees_the_carrier_eV": {"HSE06": 3.27, "DD-r²SCAN": 4.25, "HISS": 4.2, "r²SCAN": 2.29}, "doubts_on_the_cross_section": "A value over 1.1e-14 cm² passes what s-wave scattering allows at 300 K, so it only shows that the capture is very fast.", "direct_multiphonon_cross_section_at_300_K_cm²": {"HSE06": 7.4e-14, "DD-r²SCAN": 7e-17, "HISS": 1.3e-15, "r²SCAN": 4.7e-13}, "its_range_among_the_hybrids_in_decades": 3.0, "in_HSE06": {"coupling_eV_per_u½Å": 0.021, "coupling_taken_at": "N_O(0)", "Sommerfeld_factor_at_300_K": 28.0, "coefficient_at_300_K_cm³_per_s": 4.5e-07, "cross_section_cm²": {"150 K": 1.1e-13, "450 K": 6.7e-14}, "its_activation_energy_near_300_K_eV": -0.01}}, "agreement_between_methods": {"the_level_lies": {"in the gap's lower half": "HSE06, DD-r²SCAN, HISS and r²SCAN"}, "the_lower_barrier_on_the_curves_is": {"the hole's": "HSE06 and r²SCAN", "the electron's": "DD-r²SCAN and HISS"}, "the_electron's_capture_is": {"inverted": "HSE06, DD-r²SCAN, HISS and r²SCAN"}, "the_hole's_capture_is": {"inverted": "HSE06, DD-r²SCAN and HISS", "not inverted": "r²SCAN"}, "range_of_λ_among_the_hybrids_as_percent_of_its_mean": 15}, "atoms_in_HSE06": {"orbital_that_takes_the_carrier": "By Löwdin's projections at x = 0.5 and one k-point, which can make like atoms differ, it has 62% on N1 (mostly p) and 5% on Ga4 (mostly p), and 1% on the half of the atoms that is furthest from the defect.", "bonds_and_near_distances_that_change_most_Å_from_0_to_-1": ["Ga4–N1 2.419 → 1.970", "Ga4–O4 1.880 → 1.983", "O3–Ga6 2.104 → 2.032", "Ga5–O2 2.092 → 2.020", "Ga4–O2 1.976 → 2.046", "O3–Ga4 2.079 → 2.145"], "columns": "atom | place at x = 0, in Å from the defect's middle | move to x = 1, in Å | moments at x = 0 and 1, in μB | Bader charges likewise", "nearest_atoms": ["N1 | 0.00 0.00 0.00 | -0.01 0.18 0.14 | 0.71 0.00 | -1.22 -1.66", "Ga1 | 1.41 0.15 -1.24 | -0.09 0.03 0.10 | 0.03 0.00 | 1.91 1.89", "Ga2 | -1.87 0.19 -0.60 | 0.07 -0.01 0.00 | 0.02 0.00 | 2.01 1.98", "Ga3 | -0.13 -1.34 1.50 | -0.01 0.06 -0.03 | 0.02 0.00 | 2.01 1.99", "Ga4 | -0.20 1.78 1.63 | 0.06 -0.14 -0.17 | 0.04 0.00 | 2.02 1.99", "O1 | -2.06 -1.39 0.83 | -0.02 -0.03 0.00 | 0.01 0.00 | -1.34 -1.35", "O2 | -2.02 1.72 0.86 | -0.06 0.06 -0.03 | 0.01 0.00 | -1.34 -1.35", "O3 | 0.02 3.20 0.12 | 0.01 0.07 -0.04 | 0.01 0.00 | -1.34 -1.35", "Ga5 | -1.87 3.23 -0.58 | -0.01 -0.01 0.01 | 0.00 0.00 | 2.05 2.05", "O4 | -0.50 3.28 2.72 | 0.04 -0.09 -0.07 | 0.00 0.00 | -1.34 -1.34", "Ga6 | -0.14 4.77 1.51 | 0.01 -0.06 -0.01 | 0.00 0.00 | 2.05 2.05"]}, "curves_in_HSE06": {"columns": "x | Q in u½Å | the cell's energy in eV above its own minimum, of N_O(0) | of N_O(-1). Brackets mark a point that the curve leaves out, as one charge's electrons are changing their state there or before it, and a dash one that wasn't obtained.", "points": ["-1.67 | -5.09 | 2.604 | (6.507)", "-1.23 | -3.76 | 1.404 | 4.892", "-0.81 | -2.48 | 0.604 | 3.473", "-0.40 | -1.21 | 0.142 | 2.246", "0.00 | 0.00 | 0.000 | 1.274", "0.25 | 0.76 | 0.056 | 0.771", "0.50 | 1.53 | 0.223 | 0.373", "0.75 | 2.29 | 0.503 | 0.103", "1.00 | 3.06 | 0.902 | 0.000", "1.30 | 3.98 | (1.436) | 0.190", "1.52 | 4.65 | – | 0.644", "1.73 | 5.30 | – | 1.453", "1.93 | 5.89 | – | 2.664"]}, "host_crystal": {"primitive_cell_Å": ["0.0000 3.0398 0.0000", "-1.3888 0.0000 5.6410", "6.1283 -1.5199 0.0022"], "supercell_matrix": [[-2, -2, -1], [-4, 1, 0], [1, -1, -2]], "nearest_image_Å": 12.6, "means_over_directions_in_r²SCAN": {"optical_permittivity": 3.78, "static_permittivity": 11.0, "mean_longitudinal_optical_phonon_meV": 80}, "masses_of_one_band_and_valley_in_HSE06": {"electron": {"density_of_states": 0.27, "harmonic_mean": 0.27}, "hole": {"density_of_states": 3.7, "harmonic_mean": 3.6}}}, "notes_on_the_results": {"notes_with_values_in_HSE06_unless_they_name_another_method": ["This N_O(0) lies 0.78 eV above the lowest that was found at that charge, which lies on site 3 of O's 3 kinds (3 Ga at a mean 1.87 Å in the crystal). The level between the two charges' lowest states, which needs a change of site, is at 2.48 eV from the valence band's edge."]}, "run_times": ["HSE06 relaxation and search for lower electronic states in our DFT code, 4 runs (170 atoms): 21 to 59 s each on one H200.", "HSE06 in our DFT code: both charges' relaxations, the points of both curves, and the searches for lower electronic states (170 atoms): 263 s on one H200.", "HSE06 relaxation of the perfect supercell, and band edges in the primitive cell, in our DFT code (170 atoms): 19 s on one H200.", "HSE06 electron–phonon couplings with the band edges in our DFT code (170 atoms): 150 s on one H200.", "DD-r²SCAN in our DFT code: both charges' relaxations, the points of both curves, and the searches for lower electronic states (170 atoms): 262 s on one H200.", "DD-r²SCAN relaxation of the perfect supercell, and band edges in the primitive cell, in our DFT code (170 atoms): 17 s on one H200.", "HISS in our DFT code: both charges' relaxations, the points of both curves, and the searches for lower electronic states (170 atoms): 265 s on one H200.", "HISS relaxation of the perfect supercell, and band edges in the primitive cell, in our DFT code (170 atoms): 51 s on one H200.", "r²SCAN in our DFT code: both charges' relaxations, the points of both curves, and the searches for lower electronic states (170 atoms): 797 s on 32 vCPUs (Intel Xeon).", "r²SCAN relaxation of the perfect supercell, and band edges in the primitive cell, in our DFT code (170 atoms): 20 s on 32 vCPUs (AMD EPYC)."]}